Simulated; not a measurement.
{"subject": "GaP with Cd on 3.12% of the Ga sites (7.7×10²⁰ cm⁻³)", "series": ["Dopants on 3.12% of the Ga sites of GaP (7.7×10²⁰ cm⁻³)", "Cd on Ga in GaP"], "host": {"name": "GaP", "space_group": "F-43m", "conventional_vectors_ang": {"a": [5.452, 0.0, 0.0], "b": [0.0, 5.452, 0.0], "c": [0.0, 0.0, 5.452]}, "about": "Its lattice was relaxed beforehand in our DFT code, with r²SCAN.", "conduction_edge_at": "0.86 of the way from Γ to X", "valence_edge_at": "Γ"}, "cell": {"about": "One neutral dopant in a periodic cell with the undoped lattice, so the dopants form an ordered array, all of them substitutional, with no pairs, clusters or compensating defects. It doesn't show whether so much can be dissolved, or how much of it would be active in a real sample. In particular, one neutral dopant can't form a negative DX centre by taking another's electron.", "formula": "Ga31P32Cd", "nearest_dopants_apart_ang": 10.9, "vectors_ang": [[10.904, 0.0, 0.0], [0.0, 10.904, 0.0], [0.0, 0.0, 10.904]]}, "structure": {"method": "r²SCAN in VASP 6.6.1 (our patched build), on a k-mesh of 3×3×3, through Γ, with our own optimiser. PBEsol first relaxed 6 starts with no symmetry in a cell of 64 atoms: the dopant on its site, with its neighbours moved out or in, with a bond broken in either of two ways, and shaken. r²SCAN then relaxed the lowest few there, each with the symmetry that it nearly had, and the best once more with no symmetry and a bond stretched. A form with less symmetry is taken only if it's lower by about 0.03 eV. In r²SCAN, a dopant whose valence differs from the replaced atom's began with a moment, and unless one is given lost it, or was lower without it. A hybrid's own relaxation, which wasn't run, might trap a carrier that this leaves free.", "site": "Ga site, beside 4 P", "point_group": "-43m", "keeps_the_site's_symmetry": true, "dopant's_move_ang": 0.0, "bonds_ang": ["P 2.489", "P 2.489", "P 2.489", "P 2.489"], "the_replaced_atom's_bonds_ang": ["P 2.361", "P 2.361", "P 2.361", "P 2.361"], "atoms_near_the_dopant_ang": ["Cd 0.000 0.000 0.000", "P -1.437 -1.437 1.437", "P -1.437 1.437 -1.437", "P 1.437 -1.437 -1.437", "P 1.437 1.437 1.437", "Ga 0.016 2.740 2.740", "Ga -0.016 2.740 -2.740", "Ga -0.016 -2.740 2.740", "Ga 0.016 -2.740 -2.740", "Ga 2.740 0.016 2.740", "Ga 2.740 -0.016 -2.740", "Ga 2.740 2.740 0.016", "Ga 2.740 -2.740 -0.016", "Ga -2.740 -0.016 2.740", "Ga -2.740 0.016 -2.740", "Ga -2.740 2.740 -0.016", "Ga -2.740 -2.740 0.016"]}, "lattice_strain": {"method": "r²SCAN in VASP 6.6.1 (our patched build): the doped cell's stress, less the undoped cell's and corrected for the plane waves' cutoff and the forces left on its atoms, over the host's stiffness. This is the strain that would free the cell, to first order, averaged over the dopant's orientations. It includes the free carriers' own effect. The bands below are at the undoped lattice, and the gap's further change is the undoped host's under this strain, in r²SCAN.", "known_error": "Against measured lattices, for 17 dopants in Si, Ge, diamond, GaAs, GaSb and two oxides, the median error in the strain over the dopants' density was 0.25 Å³, or 9%, with every sign right, which passed our check. In those oxides, Nb's in SrTiO₃ was 1% too large, and Sn's in In₂O₃ 37% too small. It has no layered host.", "mean_linear_strain_percent": 0.22, "linear_strain_over_the_dopants'_density_ang3": 2.85, "gap's_further_change_eV": 0.011}, "bands": {"method": "Each method is a self-consistent run in VASP 6.6.1 (our patched build) on the structure above, with a Gaussian smearing of 0.08 eV and no spin–orbit coupling. Our own script unfolds its orbitals by projecting them on the host's Bloch states. A doped cell's band edge is where most of the weight of the host's edge state has gone, so the dopant's own states may lie in the gap beyond it. Where the dopant splits degenerate states, an edge or valley is the mean of those that fold onto one k-point of the cell. Changes are from the same cell with no dopant, and an edge's own shift is against the mean potential at the cores of the host's atoms beyond the dopant's neighbours. A share on an atom is that of the weight within all the atoms' spheres. Carriers count as free where over half of their orbital (or 35%, if that gives a whole number of them) lies on the host's few states nearest the edge, or nearly all on its nearest dozen, and the edge itself holds some. Two filled orbitals that share one such state evenly count as one. The plane waves reach 430 eV, with the PAW files Cd_GW, Ga_d_GW and P_GW. The undoped host's Fermi surface for that many carriers comes from fine k-meshes of its primitive cell, in the same method, at 0 K, and gives the rigid bands' values. The unfolded band's shift and slope at 4 pairs of k-points then give the values with the dopant, and those with the same carriers in a uniform background in its place. Those points lie away from the array's Bragg planes, on HSE06's surface for the nearest of 0.5, 1, 2 or 3 carriers in the cell. An ordered array also slows an orbital just by mixing in the host's states that it folds nearby, as a random alloy wouldn't. So the slope is divided by that which the same mixture of up to 14 of the nearest would have in the rigid bands. The Fermi level and the edges keep the array's repulsion between those states, except among nearly level ones, whose mean is taken. The optical mass is ne²/ε₀ωp², with ωp unscreened, so a measured plasma edge lies lower by about √ε∞. It has no enhancement by phonons. None of these functionals has the carriers' dynamical screening, which narrows a real doped crystal's gap, and only the hybrid has part of their exchange. The array folds host states near the valence edge onto each other, and the dopant's self-consistent potential mixes them. The scattering potential is the root-mean-square matrix element between those that first become nearly level, about 0.27 eV from the edge and 0.58 Å⁻¹ apart, times the cell's volume. Where a second band is nearly level at the same wavevector, the mean includes the element with it too, which may be zero by symmetry. In the Born approximation the rate of scattering between them goes as its square. It isn't a mobility, and says nothing of scattering between other states. It's left out where the dopant mixes them strongly with further levels.", "known_error": "The masses missed our check against measured plasma energies: for 10 pairs of host and dopant, HSE06's median error was 32%, and the meta-GGAs' 19 to 34%. In HSE06, Mo in In₂O₃ got no mass, and counts as a miss. P in Ge was within 1%, Sn in In₂O₃ about 10% too light, C in GaAs 45% too heavy, and Nb in SrTiO₃ 65% too light. Two labs' masses for Al in ZnO themselves differ by a factor of 1.8. The rise of the absorption edge, or of the Fermi level over the valence edge, missed our check: for 10 donors in oxides and GaN, HSE06's was always above the measured one, by a median of 0.24 eV, or 82%, and the meta-GGAs' by 0.23 to 0.29 eV. It had the right order in 39 of the 41 pairs of one lab's samples that differ by over 0.05 eV. The gap's narrowing by carriers missed our check: for Si in β-Ga₂O₃ and Zn in GaAs, HSE06 gave only about 12% of that inferred from measurements, and the meta-GGAs about 5%. In our tests on F in ZnO and Al in Si, a cutoff of 620 eV with finer grids moved the meta-GGAs' change of gap, Fermi level and mass by at most 1%. For Al in 54 atoms of Si, a finer k-mesh moved HSE06's by 3%, 1% and under 1%. The array's shape matters. For 147 dopants in two shapes of cell, scaled to one concentration, r²SCAN's change of gap differed by a median of 0.012 eV (28% of it), and for one in ten by over 0.04 eV, or more than its own size. Between two shapes of cell, for 120 donors and acceptors in r²SCAN, the dopant's effect on the Fermi level differed by a median of 0.006 eV (2% of its depth), and for one in ten by over 0.04 eV (9%). Its effect on the mass differed by under 4% of the mass for nine in ten.", "HSE06, a screened hybrid": {"k_mesh": "2×2×2, shifted off Γ", "spin": "It was run without spin.", "outcome": "Each dopant gives 1 free hole to the host's valence band, or 7.7×10²⁰ cm⁻³.", "undoped_gap_eV": 2.262, "gap_change_eV": -0.086, "conduction_edge": {"shift_eV": 0.061, "weight_kept_percent": 98, "on_the_dopant_percent": 0.9}, "valence_edge": {"shift_eV": 0.146, "weight_kept_percent": 92, "on_the_dopant_percent": 3.2}, "next_valleys": [{"band": "conduction", "at": "L", "from_the_edge_when_undoped_eV": 0.24, "change_eV": -0.015}, {"band": "conduction", "at": "Γ", "from_the_edge_when_undoped_eV": 0.508, "change_eV": 0.004}], "free_holes": {"with_the_dopant": {"fermi_level_below_the_valence_edge_eV": 0.204, "fermi_level_below_the_conduction_edge_eV": 2.38, "optical_mass_in_electron_masses": 0.457, "unscreened_plasma_energy_eV": 1.53}, "undoped_in_a_uniform_background": {"gap_change_eV": 0.001, "fermi_level_below_the_valence_edge_eV": 0.223, "optical_mass_in_electron_masses": 0.443, "unscreened_plasma_energy_eV": 1.55}, "undoped_with_rigid_bands": {"fermi_level_below_the_valence_edge_eV": 0.219, "optical_mass_in_electron_masses": 0.445, "unscreened_plasma_energy_eV": 1.55, "states_at_the_fermi_level_per_eV_cm3": 5.4e+21}}, "band_at_the_fermi_surface": {"slope_over_the_undoped_band's": 0.97, "at_each_pair_of_k_points": [0.99, 0.98, 0.97, 0.97], "with_only_the_seven_nearest_put_down_to_the_array": 0.94, "with_the_array's_own_slowing": 0.89, "weight_kept_percent": 84, "on_the_dopant_percent": 4.2, "mostly_in_its_shell": "p", "on_the_replaced_atom_when_undoped_percent": 0.8}, "scattering_potential_for_holes_eV_ang3": 84.0}, "r²SCAN, a meta-GGA": {"k_mesh": "6×6×6, shifted off Γ", "spin": "It was started with a moment, and lost it.", "outcome": "Each dopant gives 1 free hole to the host's valence band, or 7.7×10²⁰ cm⁻³.", "undoped_gap_eV": 1.85, "gap_change_eV": -0.065, "conduction_edge": {"shift_eV": 0.061, "weight_kept_percent": 97, "on_the_dopant_percent": 0.9}, "valence_edge": {"shift_eV": 0.126, "weight_kept_percent": 91, "on_the_dopant_percent": 3.5, "split_between": [{"shift_eV": -0.666, "weight_percent": 7}, {"shift_eV": 0.126, "weight_percent": 91}]}, "next_valleys": [{"band": "conduction", "at": "L", "from_the_edge_when_undoped_eV": 0.184, "change_eV": -0.014}, {"band": "conduction", "at": "Γ", "from_the_edge_when_undoped_eV": 0.486, "change_eV": 0.003}], "free_holes": {"with_the_dopant": {"fermi_level_below_the_valence_edge_eV": 0.196, "fermi_level_below_the_conduction_edge_eV": 1.981, "optical_mass_in_electron_masses": 0.468, "unscreened_plasma_energy_eV": 1.51}, "undoped_in_a_uniform_background": {"gap_change_eV": 0.024, "fermi_level_below_the_valence_edge_eV": 0.215, "optical_mass_in_electron_masses": 0.452, "unscreened_plasma_energy_eV": 1.53}, "undoped_with_rigid_bands": {"fermi_level_below_the_valence_edge_eV": 0.216, "optical_mass_in_electron_masses": 0.45, "unscreened_plasma_energy_eV": 1.54, "states_at_the_fermi_level_per_eV_cm3": 5.5e+21}, "rigid_bands'_change_with_spin_orbit_coupling": {"fermi_level's_depth_eV": 0.026, "optical_mass_percent": 5}}, "band_at_the_fermi_surface": {"slope_over_the_undoped_band's": 0.96, "at_each_pair_of_k_points": [0.97, 0.96, 0.96, 0.96], "with_only_the_seven_nearest_put_down_to_the_array": 0.92, "with_the_array's_own_slowing": 0.88, "weight_kept_percent": 83, "on_the_dopant_percent": 4.5, "mostly_in_its_shell": "p", "on_the_replaced_atom_when_undoped_percent": 0.8}, "scattering_potential_for_holes_eV_ang3": 81.0}, "TASK, a meta-GGA made for band gaps": {"k_mesh": "6×6×6, shifted off Γ", "spin": "It was started with a moment, and lost it.", "outcome": "Each dopant gives 1 free hole to the host's valence band, or 7.7×10²⁰ cm⁻³.", "undoped_gap_eV": 2.371, "gap_change_eV": -0.075, "conduction_edge": {"shift_eV": 0.064, "weight_kept_percent": 97, "on_the_dopant_percent": 0.8}, "valence_edge": {"shift_eV": 0.14, "weight_kept_percent": 91, "on_the_dopant_percent": 3.6, "split_between": [{"shift_eV": -0.708, "weight_percent": 7}, {"shift_eV": 0.139, "weight_percent": 91}]}, "next_valleys": [{"band": "conduction", "at": "L", "from_the_edge_when_undoped_eV": 0.232, "change_eV": -0.018}, {"band": "conduction", "at": "Γ", "from_the_edge_when_undoped_eV": 0.797, "change_eV": 0.011}], "free_holes": {"with_the_dopant": {"fermi_level_below_the_valence_edge_eV": 0.207, "fermi_level_below_the_conduction_edge_eV": 2.502, "optical_mass_in_electron_masses": 0.45, "unscreened_plasma_energy_eV": 1.54}, "undoped_with_rigid_bands": {"fermi_level_below_the_valence_edge_eV": 0.229, "optical_mass_in_electron_masses": 0.43, "unscreened_plasma_energy_eV": 1.57, "states_at_the_fermi_level_per_eV_cm3": 5.2e+21}}, "band_at_the_fermi_surface": {"slope_over_the_undoped_band's": 0.96, "at_each_pair_of_k_points": [0.97, 0.96, 0.95, 0.95], "with_only_the_seven_nearest_put_down_to_the_array": 0.92, "with_the_array's_own_slowing": 0.87, "weight_kept_percent": 83, "on_the_dopant_percent": 4.7, "mostly_in_its_shell": "p", "on_the_replaced_atom_when_undoped_percent": 0.8}, "scattering_potential_for_holes_eV_ang3": 87.0}, "LAK, a meta-GGA made for gaps and bonding": {"k_mesh": "6×6×6, shifted off Γ", "spin": "It was started with a moment, and lost it.", "outcome": "Each dopant gives 1 free hole to the host's valence band, or 7.7×10²⁰ cm⁻³.", "undoped_gap_eV": 2.245, "gap_change_eV": -0.074, "conduction_edge": {"shift_eV": 0.062, "weight_kept_percent": 97, "on_the_dopant_percent": 0.9}, "valence_edge": {"shift_eV": 0.136, "weight_kept_percent": 90, "on_the_dopant_percent": 3.9, "split_between": [{"shift_eV": -0.627, "weight_percent": 9}, {"shift_eV": 0.136, "weight_percent": 90}]}, "next_valleys": [{"band": "conduction", "at": "L", "from_the_edge_when_undoped_eV": 0.23, "change_eV": -0.016}, {"band": "conduction", "at": "Γ", "from_the_edge_when_undoped_eV": 0.665, "change_eV": 0.023}], "free_holes": {"with_the_dopant": {"fermi_level_below_the_valence_edge_eV": 0.185, "fermi_level_below_the_conduction_edge_eV": 2.356, "optical_mass_in_electron_masses": 0.503, "unscreened_plasma_energy_eV": 1.45}, "undoped_in_a_uniform_background": {"gap_change_eV": 0.021, "fermi_level_below_the_valence_edge_eV": 0.207, "optical_mass_in_electron_masses": 0.482, "unscreened_plasma_energy_eV": 1.49}, "undoped_with_rigid_bands": {"fermi_level_below_the_valence_edge_eV": 0.208, "optical_mass_in_electron_masses": 0.48, "unscreened_plasma_energy_eV": 1.49, "states_at_the_fermi_level_per_eV_cm3": 5.7e+21}}, "band_at_the_fermi_surface": {"slope_over_the_undoped_band's": 0.95, "at_each_pair_of_k_points": [0.97, 0.96, 0.95, 0.95], "with_only_the_seven_nearest_put_down_to_the_array": 0.91, "with_the_array's_own_slowing": 0.86, "weight_kept_percent": 80, "on_the_dopant_percent": 5.1, "mostly_in_its_shell": "p", "on_the_replaced_atom_when_undoped_percent": 0.8}, "scattering_potential_for_holes_eV_ang3": 87.0}, "agreement": "The methods agree on the number of free carriers. At the undoped lattice the gap narrows in HSE06, r²SCAN, TASK and LAK. Against the rigid bands', the optical mass changes by no more than 8% in HSE06, r²SCAN, TASK and LAK."}, "run_times": ["PBEsol relaxation of a doped cell in VASP, 6 runs (64 atoms): 191 to 423 s each on 8 vCPUs (AMD EPYC, Intel Xeon).", "r²SCAN relaxation of a doped cell in VASP, 3 runs (64 atoms): 686 to 3,627 s each on 32 vCPUs (AMD EPYC).", "r²SCAN bands of the doped cell in VASP, 2 runs (64 atoms): 913 to 1,976 s each on 32 vCPUs (Intel Xeon).", "r²SCAN stress of the doped cell in VASP (64 atoms): 3,919 s on 32 vCPUs (AMD EPYC).", "r²SCAN stress of the undoped cell in VASP (64 atoms): 1,033 s on 32 vCPUs (Intel Xeon).", "r²SCAN bands of the undoped cell in VASP (64 atoms): 850 s on 32 vCPUs (Intel Xeon).", "r²SCAN bands of the undoped cell with carriers in a uniform background in VASP (64 atoms): 837 s on 32 vCPUs (AMD EPYC).", "TASK bands of the doped cell in VASP (64 atoms): 3,963 s on 32 vCPUs (Intel Xeon).", "TASK bands of the undoped cell in VASP (64 atoms): 3,886 s on 32 vCPUs (AMD EPYC).", "the undoped cell's bands in VASP, with no result, 2 runs: 4,205 to 4,644 s each on 32 vCPUs (AMD EPYC, Intel Xeon).", "LAK bands of the doped cell in VASP (64 atoms): 1,806 s on 32 vCPUs (AMD EPYC).", "LAK bands of the undoped cell in VASP (64 atoms): 1,204 s on 32 vCPUs (AMD EPYC).", "LAK bands of the undoped cell with carriers in a uniform background in VASP (64 atoms): 967 s on 32 vCPUs (Intel Xeon).", "HSE06 bands of the doped cell in VASP (64 atoms): 7,162 s on 32 vCPUs (AMD EPYC).", "HSE06 bands of the undoped cell in VASP (64 atoms): 6,971 s on 32 vCPUs (AMD EPYC).", "HSE06 bands of the undoped cell with carriers in a uniform background in VASP (64 atoms): 6,641 s on 32 vCPUs (Intel Xeon)."]}